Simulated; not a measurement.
{"formula": "LaCrO4", "space_group": "P2_1/c", "property": "magnetic ground state among collinear orders", "method": {"name": "r²SCAN+U (U = 1 eV on Cr)", "program": "dft", "known_error": "On oxides and halides with a U in our tests, it told rightly whether a magnet has a net moment or is an antiferromagnet in 158 of 184, missed measured ordered moments by 0.3 μB on average, and gave an order to 10 of 11 that really have none."}, "notes": ["The moments are spins alone, and a site's is that within a sphere whose radius is about 0.4 of its atom's shortest bond."], "caution": "Some of these results are doubtful; see the notes after them.", "structure": {"cell": {"a": 6.687, "b": 7.225, "c": 8.346, "beta": 125.24}, "sites": [["La", "4e", 0.1794, 0.1566, 0.2819], ["Cr", "4e", 0.31, 0.6659, 0.1962], ["O", "4e", 0.1003, 0.6611, 0.6081], ["O", "4e", 0.1809, 0.0004, 0.7544], ["O", "4e", 0.3419, 0.6145, 0.0143], ["O", "4e", 0.395, 0.2105, 0.1212]], "relaxed_in": "r²SCAN+U (U = 1 eV on Cr)", "starting_structure": "a calculated one from the Materials Project"}, "values": {"magnetic_order": "ferromagnetic", "kind_of_order_is_decided_in_this_method": false, "net_moment_μB_per_formula_unit": 1.0, "magnetisation_T": 0.14, "site_moments_μB": {"Cr": 0.77}, "list_of_orders": [{"order": "parallel spins", "energy_meV_per_magnetic_atom": 0}, {"order": "spins opposed in half of the Cr–Cr pairs at 4.20 Å and all at 4.24 Å", "energy_meV_per_magnetic_atom": 1.8}, {"order": "spins opposed in all of the Cr–Cr pairs at 4.20 Å and none at 4.24 Å", "energy_meV_per_magnetic_atom": 1.8}, {"order": "spins opposed in half of the Cr–Cr pairs at 4.20 Å and half at 4.24 Å", "energy_meV_per_magnetic_atom": 1.9}]}, "ground_state": {"method": "r²SCAN+U", "program": "dft", "energy_above_hull_meV_per_atom": 0}, "notes_on_the_results": {"notes": ["By their coarse meshes of k-points, the list's energies can be several meV off.", "The magnetic order is undecided, since the lowest states are too close to rank with confidence. The values are for one of them.", "This is the lowest state found from 15 collinear starts. The list's distances and energies, per Cr, are from rougher runs with fewer k-points, on the structure relaxed from parallel spins. In the rougher runs, an opposed order at +3.7 meV per Cr has a gap in r²SCAN+U that is 0.17 eV wider than parallel spins'. The list leaves out further states, from +2.1 up.", "The electrons with a U may settle in several states, and this is the lowest that a search found in this cell.", "In our tests on oxides of tetravalent or pentavalent Cr, so narrow a gap in r²SCAN with a U was typically a quarter of HSE06's. So it may be several times too narrow, though the only one that we could set against measurement was too wide."]}}